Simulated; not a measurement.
{"formula": "AuF3", "space_group": "R-3c", "property": "orbital make-up of the electronic states", "method": {"name": "r²SCAN, with Löwdin's projections of the states", "program": "our DFT code", "known_error": "In our tests on 61 crystals, our DFT code and VASP agreed within 0.05 eV on a centre and 1 point on a share nine times in ten, but another choice of orbitals often changes a share by 10 to 60% of itself, and typically moves a centre by 0.1 eV, or by 0.3 for an early metal's d and 0.7 for a metal's p."}, "notes": ["Our DFT code projects the states on free atoms' orbitals, made orthogonal by Löwdin's method, and our own script averages over energy, so counts and shares are approximate.", "A shell's centre is the mean energy of the middle 80% of its filled states, over all its element's atoms, and its marks are the means around their 10% and 90% points. Its count includes its share of the bonds, so a formally empty shell has one too.", "What a shell has below the lowest energy that is counted, as in the 2s bands of N, O and F, is left out, so its count can be short.", "Energies are from the valence-band top, and states are counted down to −12 eV. A shell may have gaps between its marks, so its centre is a mean and needn't be a level. Weight in a distant band can pull a mark far out, and the centre too.", "The shares of the highest filled and the lowest empty state are means over any states that are degenerate with them. Those within 0.3 eV can differ, since a flatter band nearby can outweigh that state.", "The rest of the states lies in shells that aren't named, such as most elements' outer s, or in no orbital, as between the atoms. Most metals' empty p shells aren't projected on, so their neighbours' counts and shares take in part of that weight.", "These states are calculated without spin–orbit coupling, which would split Au 5d.", "The remaining notes are on the crystal's structure and ground state.", "r²SCAN can choose the wrong magnetic order, or give one to a crystal that really has none."], "caution": "The crystal's structure or ground state is in some doubt; see the notes after the results.", "structure": {"cell": {"a": 5.75, "c": 14.425}, "sites": [["Au", "6b", 0, 0, 0], ["F", "18e", 0.4402, 0, 0.25]], "relaxed_in": "r²SCAN", "starting_structure": "a calculated one from the Alexandria database"}, "values": {"filled_shells": {"Au 5d": {"electrons_per_atom": 8.7, "centre_eV": -3.55, "lower_mark_eV": -6.7, "upper_mark_eV": -1.0}, "F 2p": {"electrons_per_atom": 5.6, "centre_eV": -3.8, "lower_mark_eV": -6.6, "upper_mark_eV": -1.6}}, "shares_within_0.3_eV_of_the_valence_band_top_percent": {"Au 5d": 53, "F 2p": 42, "the rest": 5}, "shares_within_0.3_eV_of_the_conduction_band_bottom_percent": {"Au 5d": 57, "F 2p": 29, "the rest": 13}, "shares_of_the_highest_filled_state_percent": {"Au 5d": 52, "F 2p": 45, "the rest": 3}, "shares_of_the_lowest_empty_state_percent": {"Au 5d": 58, "F 2p": 26, "the rest": 15}}, "ground_state": {"method": "r²SCAN", "program": "our DFT code", "energy_above_hull_meV_per_atom": 115, "magnetic_order": "antiferromagnetic"}, "notes_on_the_results": {"notes": ["The remaining notes are on the crystal's structure and ground state.", "The crystal lies 115 meV per atom above another structure of this formula, one from the Materials Project in space group P6_122.", "Without a U, the gap in r²SCAN of a compound with moments on an open d shell can be several times too narrow."]}, "run_times": {"this_property": ["Our DFT code, r²SCAN single point with density of states (8 atoms, 6×6×6 k-mesh, 12×12×12 k-mesh for the density of states, spin-polarised): 18 s on 16 vCPUs (AMD EPYC)."]}}